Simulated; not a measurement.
{"formula": "VF4", "space_group": "C2/m", "property": "electric field gradients and quadrupole couplings", "method": {"name": "r²SCAN+U+rVV10 (U = 1 eV on V)", "program": "dft", "known_error": "In our tests on 74 crystals, none a known magnet or with a U, 83 quadrupole couplings lay typically 10% from the measured ones, but small ones can be far off, and in four salts with nearly degenerate d orbitals Fe's Mössbauer splittings were mostly 1.6 to 3 times too large."}, "notes": ["The gradients are for atoms at rest. Vzz is the tensor's principal value of largest size. A coupling is the size of eQVzz/h, for the isotope's tabulated quadrupole moment Q (Stone, IAEA, INDC(NDS)-0833, 2021). A site's number counts its element's sites in the structure's order.", "The gradients are those of the magnetic state, whose order, uneven filling of the orbitals or slight distortion can give a site a gradient or an asymmetry that the structure's symmetry forbids. Where it makes a site's atoms differ, the largest is given. An NQR line leaves out the hyperfine field of that order, which would split it.", "The remaining notes are on the crystal's structure and ground state.", "In our tests on five chlorides and bromides, the gap in r²SCAN with a U was up to 1.5 eV too narrow. We have tested no fluoride, whose gap may be several eV too narrow.", "r²SCAN+U+rVV10 can choose the wrong magnetic order, or give one to a crystal that really has none.", "A U can give moments to a compound with one d electron that really has none, as it does the metal SrVO₃, and VO₂, whose ions really pair."], "caution": "Some of these results are doubtful; see the notes after them.", "structure": {"cell": {"a": 9.806, "b": 3.018, "c": 4.617, "beta": 116.52}, "sites": [["V", "2a", 0, 0, 0], ["F", "4i", 0.1174, 0, 0.4125], ["F", "4i", 0.3882, 0, 0.051]], "relaxed_in": "r²SCAN+U+rVV10 (U = 1 eV on V)", "starting_structure": "a calculated one from the Materials Project"}, "values": {"sites": {"V": {"Vzz_1e21_V_per_m2": -4.41, "asymmetry": 0.72, "Vzz_axis": "towards a neighbouring F", "isotope": "51V", "quadrupole_coupling_size_MHz": 5.54, "highest_NQR_line_MHz": 1.12}, "F1": {"Vzz_1e21_V_per_m2": 2.65, "asymmetry": 0.24}, "F2": {"Vzz_1e21_V_per_m2": -7.91, "asymmetry": 0.95}}}, "ground_state": {"method": "r²SCAN+U+rVV10", "program": "dft", "energy_above_hull_meV_per_atom": 52, "magnetic_order": "ferromagnetic", "kind_of_order_is_decided_in_this_method": false}, "notes_on_the_results": {"notes": ["By Löwdin's projections, V's d orbitals hold 2.95 electrons, and dxy + dx²−y² − (dxz + dyz)/2 − dz² is +0.46, with z along the axis of Vzz. These counts move charge from anions to cations, so they compare only between sites with like neighbours, and to about 0.03 electron. A positive imbalance makes Vzz more positive, but uneven p orbitals, which aren't counted, often outweigh it.", "Where the asymmetry is near 1, Vzz's sign and axis say little.", "The remaining notes are on the crystal's structure and ground state.", "The crystal's relaxation began in space group P2_1/c with 20 atoms in the primitive cell, and ended within 0.03 Å of the higher symmetry of space group C2/m.", "The crystal lies 52 meV per atom above another structure of this formula, a measured one (COD 1539645) in space group P2_1/c.", "The magnetic order is undecided, since the lowest states are too close to rank with confidence.", "The electrons with a U may settle in several states, and this is the lowest that a search found in this cell."]}, "run_times": {"this_property": ["r²SCAN+U+rVV10 single point with electric field gradients (20 atoms, 144 k-points, spin-polarised): 39 s on 16 vCPUs (Intel Xeon).", "r²SCAN+U+rVV10 single point (20 atoms, 144 k-points, spin-polarised): 47 s on 16 vCPUs (Intel Xeon).", "Together these used 23 vCPU-minutes."]}}